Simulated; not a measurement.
{"formula": "GdSb2O4Cl", "space_group": "P4/mmm", "property": "effective masses", "method": {"name": "r²SCAN without spin–orbit coupling or phonons, as the bare bands' conductivity masses, averaged over each edge's carriers at 300 K", "program": "The DFT code and BoltzTraP2 26.3.1", "known_error": "We have no test on magnets, whose masses depend strongly on the functional."}, "notes": ["A carrier's mass is the harmonic mean over directions.", "The distance to the next band is the least at one k-point, among the states within 0.1 eV of the edge.", "Spin–orbit coupling on its heavy atoms can change the masses markedly.", "The moments are held in their order, which a real crystal may have lost at 300 K. Another order, even of nearly the same energy, can halve or double a heavy mass.", "The remaining notes are on the crystal's structure and ground state.", "The gap in r²SCAN is typically 20 to 30% too narrow, by our tests.", "r²SCAN can choose the wrong magnetic order, or give one to a crystal that really has none."], "structure": {"cell": {"a": 3.795, "c": 8.842}, "sites": [["Gd", "1a", 0, 0, 0], ["Sb", "2h", 0.5, 0.5, 0.2798], ["O", "4i", 0, 0.5, 0.163], ["Cl", "1b", 0, 0, 0.5]], "relaxed_in": "r²SCAN", "starting_structure": "a calculated one from the Alexandria database"}, "values": {"electron_mass_mₑ": 0.3, "electron_masses_by_direction_mₑ": {"in the ab plane": 0.27, "along c": 0.4}, "electron_density_of_states_mass_mₑ": 0.3, "effective_density_of_conduction_states_at_300_K_per_cm3": 4.1e+18, "distance_to_the_next_conduction_band_of_its_spin_eV": 2.05, "hole_mass_mₑ": 0.87, "hole_masses_by_direction_mₑ": {"in the ab plane": 0.69, "along c": 1.9}, "hole_density_of_states_mass_mₑ": 1.6, "effective_density_of_valence_states_at_300_K_per_cm3": 4.9e+19, "distance_to_the_next_valence_band_of_its_spin_eV": 0.0}, "ground_state": {"method": "r²SCAN", "program": "dft", "energy_above_hull_meV_per_atom": 44, "magnetic_order": "antiferromagnetic"}, "notes_on_the_results": {"notes": ["The magnetic cell is twice as large as the crystal's primitive cell. That folds the bands, so the next band can be the same one, brought from another wavevector.", "The remaining notes are on the crystal's structure and ground state.", "The crystal lies 44 meV per atom above another structure of this formula, one built by analogy with a form of YSb₂O₄Cl, in space group P42_12."]}, "run_times": {"this_property": ["r²SCAN single point with band energies, 6 runs (16 atoms, 147 k-points, spin-polarised): from 18 s (bands at 30 k-points) to 60 s (bands at 188 k-points) on 16 vCPUs (Intel Xeon), summing to 4.6 min.", "BoltzTraP2, band interpolation and Boltzmann transport (16 atoms, 6 bands, 440 irreducible k-points): 11 s on 4 vCPUs (Intel Xeon).", "Together these used 74 vCPU-minutes."]}}